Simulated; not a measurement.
{"formula": "C8H12F6N4O6S2Zn", "space_group": "P-1", "property": "electric field gradients and quadrupole couplings", "method": {"name": "r²SCAN+rVV10", "program": "dft", "known_error": "In our tests on 74 crystals, 83 quadrupole couplings of various elements lay typically 10% from the measured ones, and within 25% four times in five, though small ones can be far off."}, "notes": ["The gradients are for atoms at rest. Vzz is the tensor's principal value of largest size. A coupling is the size of eQVzz/h, for the isotope's tabulated quadrupole moment Q (Stone, IAEA, INDC(NDS)-0833, 2021). A site's number counts its element's sites in the structure's order.", "Our tests had no ²H, and no ¹⁴N in a molecule. Where water or a CH₃, NH₃ or NH₄ group turns, a measured coupling is an average, and can be far smaller.", "The remaining notes are on the crystal's structure and ground state.", "The gap in r²SCAN+rVV10 is typically 20 to 30% too narrow, by our tests."], "values": {"sites": {"Zn1": {"Vzz_1e21_V_per_m2": -9.08, "asymmetry": 0.13, "isotope": "67Zn", "quadrupole_coupling_size_MHz": 26.8, "highest_NQR_line_MHz": 8.01}, "Zn2": {"Vzz_1e21_V_per_m2": -8.53, "asymmetry": 0.08, "isotope": "67Zn", "quadrupole_coupling_size_MHz": 25.2, "highest_NQR_line_MHz": 7.54}, "C1": {"Vzz_1e21_V_per_m2": 4.02, "asymmetry": 0.15}, "C2": {"Vzz_1e21_V_per_m2": -2.59, "asymmetry": 0.14}, "C3": {"Vzz_1e21_V_per_m2": 3.94, "asymmetry": 0.02}, "C4": {"Vzz_1e21_V_per_m2": -3.83, "asymmetry": 0.03}, "C5": {"Vzz_1e21_V_per_m2": -2.67, "asymmetry": 0.05}, "C6": {"Vzz_1e21_V_per_m2": -3.78, "asymmetry": 0.03}, "C7": {"Vzz_1e21_V_per_m2": 3.97, "asymmetry": 0.14}, "C8": {"Vzz_1e21_V_per_m2": 4.06, "asymmetry": 0.14}, "O1": {"Vzz_1e21_V_per_m2": 12.7, "asymmetry": 0.17, "isotope": "17O", "quadrupole_coupling_size_MHz": 7.83, "highest_NQR_line_MHz": 2.34}, "O2": {"Vzz_1e21_V_per_m2": 11.6, "asymmetry": 0.29, "isotope": "17O", "quadrupole_coupling_size_MHz": 7.2, "highest_NQR_line_MHz": 2.13}, "O3": {"Vzz_1e21_V_per_m2": 12.5, "asymmetry": 0.44, "isotope": "17O", "quadrupole_coupling_size_MHz": 7.74, "highest_NQR_line_MHz": 2.24}, "O4": {"Vzz_1e21_V_per_m2": 12.7, "asymmetry": 0.4, "isotope": "17O", "quadrupole_coupling_size_MHz": 7.88, "highest_NQR_line_MHz": 2.3}, "O5": {"Vzz_1e21_V_per_m2": 12.7, "asymmetry": 0.18, "isotope": "17O", "quadrupole_coupling_size_MHz": 7.84, "highest_NQR_line_MHz": 2.34}, "O6": {"Vzz_1e21_V_per_m2": 11.6, "asymmetry": 0.29, "isotope": "17O", "quadrupole_coupling_size_MHz": 7.16, "highest_NQR_line_MHz": 2.11}, "N1": {"Vzz_1e21_V_per_m2": 4.98, "asymmetry": 0.27, "Vzz_axis": "at 88° to its shortest bond (to C)", "isotope": "14N", "quadrupole_coupling_size_MHz": 2.46, "highest_NQR_line_MHz": 2.01}, "N2": {"Vzz_1e21_V_per_m2": -11.2, "asymmetry": 0.17, "Vzz_axis": "at 89° to its shortest bond (to C)", "isotope": "14N", "quadrupole_coupling_size_MHz": 5.55, "highest_NQR_line_MHz": 4.4}, "N3": {"Vzz_1e21_V_per_m2": 4.69, "asymmetry": 0.25, "Vzz_axis": "at 89° to its shortest bond (to C)", "isotope": "14N", "quadrupole_coupling_size_MHz": 2.32, "highest_NQR_line_MHz": 1.88}, "N4": {"Vzz_1e21_V_per_m2": -10.9, "asymmetry": 0.2, "Vzz_axis": "at 85° to its shortest bond (to C)", "isotope": "14N", "quadrupole_coupling_size_MHz": 5.4, "highest_NQR_line_MHz": 4.32}, "H1": {"Vzz_1e21_V_per_m2": 2.72, "asymmetry": 0.09, "isotope": "2H", "quadrupole_coupling_size_MHz": 0.188, "highest_NQR_line_MHz": 0.146}, "H2": {"Vzz_1e21_V_per_m2": 2.73, "asymmetry": 0.09, "isotope": "2H", "quadrupole_coupling_size_MHz": 0.189, "highest_NQR_line_MHz": 0.146}, "H3": {"Vzz_1e21_V_per_m2": 2.77, "asymmetry": 0.08, "isotope": "2H", "quadrupole_coupling_size_MHz": 0.191, "highest_NQR_line_MHz": 0.147}, "H4": {"Vzz_1e21_V_per_m2": 2.71, "asymmetry": 0.08, "isotope": "2H", "quadrupole_coupling_size_MHz": 0.187, "highest_NQR_line_MHz": 0.144}, "H5": {"Vzz_1e21_V_per_m2": 2.75, "asymmetry": 0.09, "isotope": "2H", "quadrupole_coupling_size_MHz": 0.19, "highest_NQR_line_MHz": 0.147}, "H6": {"Vzz_1e21_V_per_m2": 2.75, "asymmetry": 0.08, "isotope": "2H", "quadrupole_coupling_size_MHz": 0.19, "highest_NQR_line_MHz": 0.146}, "H7": {"Vzz_1e21_V_per_m2": 2.66, "asymmetry": 0.09, "isotope": "2H", "quadrupole_coupling_size_MHz": 0.184, "highest_NQR_line_MHz": 0.142}, "H8": {"Vzz_1e21_V_per_m2": 2.71, "asymmetry": 0.09, "isotope": "2H", "quadrupole_coupling_size_MHz": 0.187, "highest_NQR_line_MHz": 0.145}, "H9": {"Vzz_1e21_V_per_m2": 2.75, "asymmetry": 0.09, "isotope": "2H", "quadrupole_coupling_size_MHz": 0.19, "highest_NQR_line_MHz": 0.147}, "H10": {"Vzz_1e21_V_per_m2": 2.69, "asymmetry": 0.1, "isotope": "2H", "quadrupole_coupling_size_MHz": 0.186, "highest_NQR_line_MHz": 0.144}, "H11": {"Vzz_1e21_V_per_m2": 2.73, "asymmetry": 0.09, "isotope": "2H", "quadrupole_coupling_size_MHz": 0.188, "highest_NQR_line_MHz": 0.146}, "H12": {"Vzz_1e21_V_per_m2": 2.73, "asymmetry": 0.09, "isotope": "2H", "quadrupole_coupling_size_MHz": 0.189, "highest_NQR_line_MHz": 0.146}, "S1": {"Vzz_1e21_V_per_m2": -2.25, "asymmetry": 0.77, "isotope": "33S", "quadrupole_coupling_size_MHz": 3.78, "highest_NQR_line_MHz": 2.07}, "S2": {"Vzz_1e21_V_per_m2": -2.3, "asymmetry": 0.5, "isotope": "33S", "quadrupole_coupling_size_MHz": 3.86, "highest_NQR_line_MHz": 2.01}, "F1": {"Vzz_1e21_V_per_m2": 27.2, "asymmetry": 0.01}, "F2": {"Vzz_1e21_V_per_m2": 27.3, "asymmetry": 0.02}, "F3": {"Vzz_1e21_V_per_m2": 27.2, "asymmetry": 0.01}, "F4": {"Vzz_1e21_V_per_m2": 27.4, "asymmetry": 0.01}, "F5": {"Vzz_1e21_V_per_m2": 27.4, "asymmetry": 0.02}, "F6": {"Vzz_1e21_V_per_m2": 27.3, "asymmetry": 0.02}}}, "structure": {"cell": {"a": 8.858, "b": 9.444, "c": 10.951, "alpha": 97.14, "beta": 111.55, "gamma": 96.44}, "sites": [["Zn", "1a", 0, 0, 0], ["Zn", "1c", 0, 0.5, 0], ["C", "2i", 0.0279, 0.2896, 0.6338], ["C", "2i", 0.1027, 0.128, 0.7906], ["C", "2i", 0.196, 0.0982, 0.6109], ["C", "2i", 0.2447, 0.3931, 0.369], ["C", "2i", 0.3315, 0.3921, 0.0568], ["C", "2i", 0.3522, 0.8925, 0.3259], ["C", "2i", 0.3846, 0.5348, 0.8003], ["C", "2i", 0.4924, 0.2042, 0.1176], ["O", "2i", 0.0192, 0.608, 0.8407], ["O", "2i", 0.0336, 0.7812, 0.696], ["O", "2i", 0.1265, 0.1855, 0.1631], ["O", "2i", 0.149, 0.6846, 0.1467], ["O", "2i", 0.2197, 0.9067, 0.071], ["O", "2i", 0.4237, 0.7495, 0.1413], ["N", "2i", 0.0982, 0.0923, 0.8873], ["N", "2i", 0.1096, 0.1703, 0.6848], ["N", "2i", 0.2047, 0.4272, 0.0044], ["N", "2i", 0.4751, 0.3557, 0.1094], ["H", "2i", 0.0085, 0.6542, 0.2915], ["H", "2i", 0.0795, 0.7527, 0.4582], ["H", "2i", 0.1136, 0.3642, 0.6118], ["H", "2i", 0.1193, 0.0808, 0.5047], ["H", "2i", 0.2184, 0.995, 0.6424], ["H", "2i", 0.3125, 0.1668, 0.6301], ["H", "2i", 0.2767, 0.5542, 0.821], ["H", "2i", 0.3633, 0.5445, 0.6971], ["H", "2i", 0.3844, 0.1329, 0.0435], ["H", "2i", 0.4108, 0.4274, 0.8169], ["H", "2i", 0.398, 0.8147, 0.9007], ["H", "2i", 0.4944, 0.8153, 0.783], ["S", "2i", 0.058, 0.2837, 0.2344], ["S", "2i", 0.2795, 0.7972, 0.1515], ["F", "2i", 0.2014, 0.4912, 0.4438], ["F", "2i", 0.2338, 0.9496, 0.3521], ["F", "2i", 0.3302, 0.3086, 0.4479], ["F", "2i", 0.3433, 0.4637, 0.3209], ["F", "2i", 0.4041, 0.7991, 0.408], ["F", "2i", 0.4774, 1, 0.3515]], "relaxed_in": "r²SCAN+rVV10", "starting_structure": "a measured one from the Crystallography Open Database"}, "ground_state": {"method": "r²SCAN+rVV10", "program": "dft", "energy_above_hull_meV_per_atom": 325, "magnetic_order": "none"}, "notes_on_the_results": {"notes": ["By Löwdin's projections, N1's p orbital along the axis of Vzz holds 1.15 electrons, and the two across it 1.42 each on average; N2's p orbital along the axis of Vzz holds 1.63 electrons, and the two across it 1.17 each on average; N4's p orbital along the axis of Vzz holds 1.61 electrons, and the two across it 1.17 each on average. These counts move charge from anions to cations, so they compare only between sites with like neighbours, and to about 0.03 electron. In our tests such counts followed large changes of a gradient, but not always those of about 10%.", "The remaining notes are on the crystal's structure and ground state.", "Its volume ends 6% smaller than in the measured structure from which it began. The calculation leaves out thermal and zero-point expansion."]}, "run_times": {"this_property": ["r²SCAN+rVV10 single point with electric field gradients (78 atoms, 48 k-points): 50 s on 16 vCPUs (AMD EPYC).", "r²SCAN+rVV10 single point (78 atoms, 48 k-points): 84 s on 16 vCPUs (AMD EPYC).", "Together these used 36 vCPU-minutes."]}}